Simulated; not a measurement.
{"property": "adsorption energy", "adsorbate": "CHF3", "adsorbate_name": "trifluoromethane", "adsorbate_formula": "CHF3", "surface": "bare Pd(111)", "series": ["Adsorption of the fluoromethanes on bare Pd(111), changing the number of F", "Adsorption of compounds of C on bare Pd(111), changing the ligands", "Adsorption of CHF3 on the close-packed faces of bare metals, changing the metal"], "definition": "The energy of the slab with one adsorbate, less those of the relaxed clean slab and the free adsorbate, so that a negative one means binding. It has no zero-point, thermal or spin–orbit term.", "method": "Plane-wave PAW DFT, with a dipole correction and Gaussian smearing of 0.2 eV, extrapolated to none. r²SCAN+rVV10 relaxed the slabs at a cutoff of 570 eV with a shifted 2×2 mesh, and their energies are single points with a shifted 3×3 mesh. rev-vdW-DF2 and vdW-DF2 each relaxed the lowest structure and its references again, with no search of its own (so a looser form may be lower in it) and with the slab scaled to its own lattice, at 510 eV (570 for vdW-DF2). The free adsorbate is in a box, at Γ with 0.01 eV of smearing. The DFT code's cutoffs are the middle of a smooth edge, and its single points have its search for lower electronic states. The slab's runs have no spin, though r²SCAN+rVV10 would lower the clean one's free energy at this smearing by 0.43 eV by making it magnetic, which is probably an artefact.", "slab": "The slab was cut from the bulk crystal, with 4 atomic layers. The lowest 2 are held at the bulk's places. Its cell has 64 Pd, and one adsorbate on one side, which is 0.95 per nm².", "search": "The learned potential PET-MAD with D3 and another learned potential proposed poses from 208 starts and 48 further moves. DFT took a few steps in 10 trials, and went on to relax 3. The search was for the whole molecule, and didn't look for its reactions, whose products may lie much lower. Starts were put in contact, so a barrier may lie between the gas and a structure here.", "known_errors": "Against 16 measured energies of NH₃ and small organic molecules on Cu, Ag, Au and Pt, r²SCAN+rVV10 failed our check. It missed them by 0.22 eV on average (31% of their mean), always binding too strongly, and changes between like cases by 0.22 eV (42%). The other methods' errors in the energies were 11% in rev-vdW-DF2, 34% in vdW-DF2 and 55% in RPBE (4 cases). None of those adsorbates had F. Against the RPA on its own structures, on Cu, Ru, Mo and TiN, r²SCAN+rVV10 bound molecules more strongly by 0.42 eV on average (44%, in 38 cases), and atoms and radicals by 0.45 eV (12%, in 17). rev-vdW-DF2 did so by 21% and 13%. In 70 random cases, two searches that were at least as thorough as this one differed by over 0.05 eV in five (by up to 1.2 eV, or about 50%), and in a sixth only one of them found a minimum with the molecule whole. So a lower structure is missed in a few per cent or more. In 25 cases, 1.3 to 2 times the area moved the energy by 0.02 eV on average (1%), and 0.19 at most. On ten metallic faces two more held layers moved CO's and O's energies by 0.06 eV on average (2%), and by 0.13 at most.", "adsorption_energy_eV": {"r²SCAN+rVV10": -0.32, "rev-vdW-DF2": -0.2, "vdW-DF2": -0.21}, "agreement": "The 3 functionals agree on the sign. They span 0.12 eV, or 38% of r²SCAN+rVV10's value.", "in_r²SCAN+rVV10": {"geometry": {"about": "A bond here is a distance within 0.4 Å of the sum of two covalent radii, or 0.3 Å with H.", "binding": "No atom of it is within bonding distance of the surface, and it has no ordinary hydrogen bond.", "pair_that_comes_nearest_to_a_bond_ang": {"adsorbate H to surface Pd": 2.58}, "height_of_its_lowest_F_over_the_outermost_Pd_ang": 2.92, "its_most_changed_bonds_free_and_adsorbed_ang": {"C–H": [[1.091, 1.098]], "C–F": [[1.339, 1.332], [1.338, 1.344], [1.338, 1.344]]}, "largest_move_in_the_slab_but_for_H_ang": {"Pd": 0.01}, "shortest_distance_to_its_periodic_images_ang": 8.83}, "parts_of_the_energy_eV": {"straining_the_slab": 0.0, "straining_the_adsorbate": 0.0, "joining_the_two_in_those_shapes": -0.32}, "rVV10's_term_within_the_whole_eV": -0.2, "bader_charges_e": {"net_on_the_adsorbate's_atoms": -0.04}, "dipole_of_the_free_adsorbate_debye": 1.56, "work_function_clean_and_covered_eV": [5.33, 5.45], "d_band_centre_of_the_clean_site_from_the_fermi_level_eV": {"Pd": -1.82}, "vibrations": {"about": "Harmonic and unscaled. The slab is fixed. Modes against the surface are rough, and those under 100 cm⁻¹ aren't listed.", "free_per_cm": [3102, 1376, 1375, 1133, 1128, 1125, 696, 503, 503], "adsorbed_per_cm": [3000, 1356, 1351, 1143, 1100, 1085, 692, 503, 500], "change_of_zero_point_energy_on_adsorption_eV": 0.0}, "structure": {"about": "In Å, from the slab's nearest atom, with z along the outward normal.", "cell_ang": [[11.004, 0.0, 0.0], [-5.502, 9.529, 0.0], [0.0, 0.0, 24.0]], "adsorbate": ["C 1.24 0.71 3.17", "H 0.46 0.28 2.52", "F 1.36 2.03 2.94", "F 2.42 0.13 2.93", "F 0.94 0.54 4.46"], "nearest_atoms_of_the_slab": ["Pd 0.00 0.00 0.00", "Pd 2.76 0.00 0.01", "Pd 1.38 2.39 0.01", "Pd -1.37 2.38 0.01", "Pd 1.38 -2.38 0.01", "Pd 4.13 2.39 0.01", "Pd -2.75 0.00 0.01", "Pd -1.37 -2.38 0.01", "Pd 4.13 -2.38 0.01", "Pd 0.00 4.77 0.01"]}}, "as_the_other_functionals_relaxed_it": {"rev-vdW-DF2": {"lattice_longer_by_percent": 0.6, "distance_from_its_H_to_Pd_ang": 2.7}, "vdW-DF2": {"lattice_longer_by_percent": 5.1, "distance_from_its_H_to_Pd_ang": 2.94}}, "orbital_levels_from_the_vacuum_eV": {"about": "An empty level within 1.2 eV of the vacuum is left out.", "r²SCAN+rVV10": {"free_adsorbate": {"highest_filled": -9.95}}}, "runs_below": "They are those on the slab with its adsorbate, and any that ran out of memory. The references' had like inputs, and are left out with their warnings. The first steps were stopped after six on purpose, which the DFT code can call a failure.", "run_times": ["relaxations with a learned potential, and not DFT (69 atoms): 8 s on one shared H100.", "search for poses with the learned potential PET-MAD-S 1.6.0 and D3 (69 atoms): 697 s on 16 vCPUs (Intel Xeon).", "r²SCAN+rVV10 first steps from several poses in the DFT code, 3 runs (69 atoms): 376 to 1,333 s each on 8 vCPUs (AMD EPYC, Intel Xeon).", "r²SCAN+rVV10 relaxation, 2 runs (69 atoms): 78 to 99 s each on 8 vCPUs (AMD EPYC, Intel Xeon).", "r²SCAN+rVV10 forces at displaced structures, for vibrations, in the DFT code (69 atoms): 2,673 s on 8 vCPUs (Intel Xeon).", "r²SCAN+rVV10 single point, 3 runs (69 atoms): 373 to 836 s each on 8 vCPUs (AMD EPYC, Intel Xeon).", "rev-vdW-DF2 relaxation (69 atoms): 407 s on 8 vCPUs (Intel Xeon).", "rev-vdW-DF2 single point (69 atoms): 85 s on 8 vCPUs (AMD EPYC).", "vdW-DF2 relaxation (69 atoms): 280 s on 8 vCPUs (AMD EPYC).", "vdW-DF2 single point (69 atoms): 233 s on 8 vCPUs (Intel Xeon)."]}